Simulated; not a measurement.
{"formula": "RuZn3", "space_group": "Pm-3m", "property": "relaxed structure and formation energy", "method": {"name": "r²SCAN", "program": "dft", "known_error": "On alloys and other crystals with few anions or none in our tests, it missed measured formation enthalpies by 0.05 eV per atom and volumes by 1.5% on average. Its competing phases and elements may have used any of our builds. Put on one zero, their energies agreed within 0.13 meV per atom in nine of ten, but about one magnetic run in fifty ended in another state."}, "notes": ["A learned potential took the relaxation's first steps, and DFT finished it. No distortion of lower symmetry was looked for, except any that an order of spins or orbitals brings, so the crystal may be unstable against one.", "The hull is built from a list of measured and predicted phases of these elements, in the same method. Most of those were relaxed by a learned potential and then loosely by DFT, which in a few left the potential's cell as it was.", "In our tests the cohesive energies of 22 transition metals missed by 0.4 eV per atom on average, and a compound carries its elements' errors in proportion.", "The states at the Fermi level are averaged over about 0.1 eV.", "The formation energy is relative to hcp Ru and hcp Zn."], "structure": {"cell": {"a": 3.766}, "sites": [["Ru", "1a", 0, 0, 0], ["Zn", "3c", 0, 0.5, 0.5]], "relaxed_in": "r²SCAN", "before_relaxation": {"source": "a calculated one from the Open Quantum Materials Database", "space_group": "Pm-3m", "cell": {"a": 3.804}, "sites": [["Ru", "1a", 0, 0, 0], ["Zn", "3c", 0, 0.5, 0.5]]}}, "values": {"formation_energy_eV_per_atom": -0.172, "energy_above_hull_meV_per_atom": 0, "cohesive_energy_eV_per_atom": 2.85, "band_gap_eV": 0.0, "states_at_fermi_level_per_eV_per_atom": 0.33, "unenhanced_sommerfeld_coefficient_mJ_per_K2_per_mol_of_atoms": 0.78, "density_g_per_cm3": 9.24, "volume_Å3_per_atom": 13.35, "magnetic_order": "none", "dimensions_of_bonding": 3, "is_polar": false, "nearest_neighbours_Å": {"Ru–Zn": 2.66}, "neighbours": {"Ru": "12 Zn at 2.66 Å [cuboctahedron]", "Zn": "4 Ru at 2.66 Å and 8 Zn at 2.66 Å [cuboctahedron]"}, "shortest_distances_of_other_pairs_Å": {"Ru–Ru": 3.77}, "lowest_mixture_of_other_formulas": [{"formula": "RuZn6", "space_group": "Fm-3m", "share_of_atoms": 0.583, "formation_energy_eV_per_atom": -0.162, "structure_is_from": "OQMD"}, {"formula": "Ru2Zn3", "space_group": "P4_132", "share_of_atoms": 0.417, "formation_energy_eV_per_atom": -0.12, "structure_is_by_analogy": true}], "energy_above_that_mixture_meV_per_atom": -28}, "measured": ["Measured on Zn3Ru (I4/mmm): volume 13.80 Å³/atom (293 K, diffraction)."], "notes_on_the_results": {"notes": ["Another structure of this formula, a measured one (COD 7007706) in space group I4/mmm, lies 3 meV per atom below the crystal, which counts as a tie, and has nearly the same volume.", "No lower state came from starting with parallel or opposed spins."]}, "run_times": {"relaxation_and_ground_state": ["The learned potential PET-MAD, first guess at the structure, which DFT may not use (4 atoms): 13 s on 4 vCPUs (Intel Xeon).", "r²SCAN single point, 9 runs: from 3 s (4 atoms, 686 k-points, light settings) to 6 s (8 atoms, 432 k-points, spin-polarised, light settings) on 4 vCPUs (AMD EPYC), summing to 40 s.", "r²SCAN relaxation, 2 runs (4 atoms, 4 steps): 6 s (686 k-points) and 9 s (4,000 k-points) on 4 vCPUs (AMD EPYC).", "r²SCAN single point with band energies (4 atoms, 864 k-points, bands at 146 k-points): 4 s on 4 vCPUs (AMD EPYC).", "Together these used 4.8 vCPU-minutes."]}}